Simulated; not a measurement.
{"formula": "Ti5WZn4", "space_group": "P4/mmm", "property": "electric field gradients and quadrupole couplings", "method": {"name": "r²SCAN", "program": "dft", "known_error": "In our tests on 74 crystals, none a known magnet or with a U, 83 quadrupole couplings lay typically 10% from the measured ones, but small ones can be far off, and in four salts with nearly degenerate d orbitals Fe's Mössbauer splittings were mostly 1.6 to 3 times too large."}, "notes": ["The gradients are for atoms at rest. Vzz is the tensor's principal value of largest size. A coupling is the size of eQVzz/h, for the isotope's tabulated quadrupole moment Q (Stone, IAEA, INDC(NDS)-0833, 2021). A site's number counts its element's sites in the structure's order.", "Spin–orbit coupling is left out, which can move the gradients at and beside W. In our tests it moved some heavy elements' by next to nothing, and Bi's in Bi₂Se₃ by over half.", "We haven't compared a gradient at W with measurement, so the known error doesn't cover it.", "The gradients are those of the magnetic state, whose order, uneven filling of the orbitals or slight distortion can give a site a gradient or an asymmetry that the structure's symmetry forbids. Where it makes a site's atoms differ, the largest is given. An NQR line leaves out the hyperfine field of that order, which would split it."], "caution": "Some of these results are doubtful; see the notes after them.", "values": {"sites": {"Ti1": {"Vzz_1e21_V_per_m2": -0.47, "asymmetry": 0.88, "isotope": "49Ti", "quadrupole_coupling_size_MHz": 2.78, "highest_NQR_line_MHz": 0.546}, "Ti2": {"Vzz_1e21_V_per_m2": 0.59, "asymmetry": 0.4, "isotope": "49Ti", "quadrupole_coupling_size_MHz": 3.5, "highest_NQR_line_MHz": 0.737}, "Ti3": {"Vzz_1e21_V_per_m2": 0.65, "asymmetry": 0.37, "isotope": "49Ti", "quadrupole_coupling_size_MHz": 3.87, "highest_NQR_line_MHz": 0.817}, "W": {"Vzz_1e21_V_per_m2": 24.7, "asymmetry": 0.12}, "Zn1": {"Vzz_1e21_V_per_m2": -0.48, "asymmetry": 0.16, "Vzz_axis": "at right angles to c", "isotope": "67Zn", "quadrupole_coupling_size_MHz": 1.42, "highest_NQR_line_MHz": 0.425}, "Zn2": {"Vzz_1e21_V_per_m2": -0.86, "asymmetry": 0.86, "Vzz_axis": "along c (towards a neighbouring W)", "isotope": "67Zn", "quadrupole_coupling_size_MHz": 2.54, "highest_NQR_line_MHz": 0.687}}}, "structure": {"cell": {"a": 3.181, "c": 15.409}, "sites": [["Ti", "1a", 0, 0, 0], ["Ti", "2g", 0, 0, 0.1991], ["Ti", "2g", 0, 0, 0.4031], ["W", "1d", 0.5, 0.5, 0.5], ["Zn", "2h", 0.5, 0.5, 0.0989], ["Zn", "2h", 0.5, 0.5, 0.3014]], "relaxed_in": "r²SCAN", "starting_structure": "a calculated one from the Alexandria database"}, "ground_state": {"method": "r²SCAN", "program": "dft", "energy_above_hull_meV_per_atom": 24, "magnetic_order": "antiferromagnetic"}, "notes_on_the_results": {"notes": ["At Ti1, Ti2, Ti3 and W, a coarser mesh of k-points may change the gradient by up to a quarter, or by 0.04 × 10²¹ V/m² where it is small.", "Where the asymmetry is near 1, Vzz's sign and axis say little.", "The remaining notes are on the crystal's structure and ground state.", "Only some starts reach its moments, and DFT often gives such a metal moments that the real one lacks, so this one's may not be real.", "In its magnetic order, a distortion strains the crystal by up to 0.9%, which is averaged out in the structure that is given."]}, "run_times": {"this_property": ["r²SCAN single point with electric field gradients, 2 runs (20 atoms, spin-polarised): 53 s (288 k-points) and 82 s (680 k-points) on 16 vCPUs (AMD EPYC)."]}}